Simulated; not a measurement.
{"formula": "Ta5Ge2.25Ga0.75", "space_group": "I4/mcm", "property": "random alloy", "of": {"alloy": "Ta5(Ge1-xGax)3", "x": 0.25}, "method": {"name": "r²SCAN on a special quasirandom cell of 64 atoms, at 0 K and without the entropy of mixing", "program": "The DFT code, and icet 4.0 for the arrangement", "known_error": "We have no test on such alloys, and in our tests on eight alloys of two metals, the mixing energy missed the measured or fitted one by 17 meV per atom on average, and by 48 in Cu–Au."}, "notes": ["Neither end member was found to have moments, and the cell was calculated without spin.", "The distances are means over each shared site's 10 nearest atoms.", "Ga is spread evenly over 2 kinds of site, though real atoms may prefer one."], "values": {"mixing_energy_meV_per_atom": -5.5, "interaction_parameter_eV_per_shared_site": -0.078, "formation_energy_eV_per_atom": -0.386, "density_g_per_cm3": 14.1, "volume_Å3_per_atom": 16.49, "volume_above_vegards_law_percent": -0.1, "mean_nearest_neighbour_distances_Å": {"Ta–Ge": 2.77, "Ta–Ga": 2.77, "Ge–Ge": 2.6, "Ge–Ga": 2.54}}, "structure": {"cell": {"a": 10.134, "c": 5.138}, "sites": [["Ta", "4b", 0, 0.5, 0.25], ["Ta", "16k", 0.0748, 0.2226, 0], [{"Ge": 0.75, "Ga": 0.25}, "4a", 0, 0, 0.25], [{"Ge": 0.75, "Ga": 0.25}, "8h", 0.1662, 0.6662, 0]], "relaxed_in": "r²SCAN", "starting_structure": "one between the relaxed Ta5Ge3 and Ta5Ga3, both begun in the structure of Ta5Ge3, which is a calculated one from the Materials Project"}, "ground_state": {"method": "r²SCAN", "program": "dft", "energy_above_hull_meV_per_atom": 34}, "notes_on_the_results": {"notes": ["Among measured and predicted phases the hull is of Ta5GaGe2 (I4/mcm) and Ta5Ge3 (I4/mcm), and lies 39 meV per atom below the end members in this structure, from which the mixing energy is taken.", "The mixing energy takes the end members on the cell's own k-points, and would be −5.2 meV per atom with them on their usual meshes. In our tests on small cells of metals, the k-points left errors of up to 4 meV per atom in the mixing energy.", "The structure is the supercell's average, in Ta5Ge3's symmetry, and the atoms lie up to 0.03 Å from its sites. A learned potential took the relaxation's first steps, and DFT finished it.", "The formation energy is relative to bcc Ta, diamond Ge and α-Ga."]}, "run_times": {"this_property": ["r²SCAN single point, 5 runs (16 atoms): from 13 s (45 k-points, spin-polarised) to 53 s (360 k-points) on 4 vCPUs, summing to 2.3 min.", "r²SCAN relaxation (16 atoms, 160 k-points, 5 steps): 25 s on 4 vCPUs (Intel Xeon 6975P-C).", "r²SCAN single point with band energies (16 atoms, 160 k-points, bands at 129 k-points): 11 s on 16 vCPUs (AMD EPYC).", "r²SCAN single point with density of states (16 atoms, 81 k-points, 648-point k-mesh for the density of states): 30 s on 4 vCPUs (Intel Xeon Platinum 8488C).", "r²SCAN+SOC single point with density of states (16 atoms, 81 k-points, 648-point k-mesh for the density of states): 65 s on 4 vCPUs (Intel Xeon 6975P-C).", "The learned potential PET-MAD, first guess at the structure, which DFT may not use (16 atoms): 14 s on 4 vCPUs (AMD EPYC).", "r²SCAN single point, 5 runs (16 atoms): from 22 s (160 k-points, light settings) to 46 s (160 k-points, spin-polarised, light settings) on 4 vCPUs (Intel Xeon), summing to 3.1 min.", "r²SCAN single point, 3 runs: from 55 s (16 atoms, 480 k-points) to 14 min (64 atoms, 120 k-points) on 16 vCPUs (Intel Xeon), summing to 17 min.", "r²SCAN relaxation, 2 runs: 13 s (16 atoms, 160 k-points, 3 steps) and 5.4 min (64 atoms, 48 k-points, 4 steps) on 16 vCPUs (Intel Xeon).", "r²SCAN single point with band energies (16 atoms, 160 k-points, bands at 129 k-points): 14 s on 16 vCPUs (Intel Xeon).", "The learned potential PET-MAD, relaxations of the shaken end members, with the choice of their supercell (64 atoms): 56 s on 4 vCPUs (Intel Xeon).", "icet and the learned potential PET-MAD, search for a special quasirandom structure, and its relaxation to start DFT from (64 atoms): 23 s on 4 vCPUs (AMD EPYC).", "Together these used 6.7 vCPU-hours.", "Of these, the runs added for a random alloy's supercell (methods run: r²SCAN, a learned potential) used 6.6 vCPU-hours.", "A calculation may also rest on runs that weren't added for it.", "Its runs, timed or not, include those on its pure end members."]}}